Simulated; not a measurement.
{"formula": "ScAgGe", "space_group": "P-62m", "property": "surface energy and work function", "of": {"face": "(1 0 -1 0)", "terminations": ["Ag, with Ge at 0.47 Å beneath it as cut", "ScAgGe, with Ag at 1.51 Å beneath it as cut"]}, "method": {"name": "r²SCAN on a slab", "program": "dft", "known_error": "In our r²SCAN tests, work functions were 0.2 eV too low on average and up to 0.7 (37 faces of 16 crystals), and five elements' mean surface energies within 21% of measurement; compounds' are untested."}, "notes": ["The surface stress is rough: in our test on one face of a metal, it went from 0.8 to 1.9 N/m with the mesh and the thickness.", "The cut breaks 14.4 Sc–Ag (3.21 Å), 10.8 Ag–Ge (2.61 to 2.67 Å), 10.8 Sc–Ge (2.87 to 2.89 Å), 7.2 Ag–Ag (3.03 Å) and 7.2 Sc–Sc (3.58 Å) bonds per nm², for the two new faces together.", "The slab's two sides differ, so its energy and stress are their means, and any pair of numbers is in the order of the terminations.", "The slab is bare and stoichiometric. A learned potential (PET-OMat) chose its cut and starting positions, from which r²SCAN relaxed it, with its middle held. A reconstruction may have been missed, and no other thickness was tried."], "values": {"mean_surface_energy_J_per_m2": 1.47, "work_function_eV": [4.2, 3.83], "mean_tensile_surface_stress_averaged_over_directions_N_per_m": 1.1, "outer_atoms_move_out_from_slab_middle_A": [{"Ag": -0.06}, {"Ag": -0.14, "Sc": -0.21, "Ge": 0.13}]}, "structure": {"cell": {"a": 6.886, "c": 4.027}, "sites": [["Sc", "3f", 0.4163, 0, 0], ["Ag", "3g", 0.746, 0, 0.5], ["Ge", "1a", 0, 0, 0], ["Ge", "2d", "1/3", "2/3", 0.5]], "relaxed_in": "r²SCAN", "starting_structure": "a calculated one from the Materials Project", "slab": {"atoms": 27, "thickness_A": 17.9, "surface_cell": {"a": 4.03, "b": 6.89, "gamma": 90.0}}}, "ground_state": {"method": "r²SCAN", "program": "dft", "energy_above_hull_meV_per_atom": 0, "magnetic_order": "none"}, "notes_on_the_results": {"notes": ["Another cut of this face gives 1.5 J/m², as the mean of its two sides.", "Another cut of this face gives 1.47 J/m²."]}, "run_times": {"this_property": ["The learned potential PET-OMat, first guess at the structure, which DFT may not use (9 atoms): 8 s on 4 vCPUs (AMD EPYC).", "The learned potential PET-OMat, screening and relaxations of candidate slabs, 3 runs (at most 112 atoms): from 25 s (1 face) to 4.6 min (11 faces) on 16 vCPUs, summing to 5.9 min.", "r²SCAN relaxation in a fixed cell, 5 runs (cell with vacuum): from 22 s (27 atoms, 36 k-points, 4 steps) to 4.1 min (54 atoms, 30 k-points, 6 steps) on 16 vCPUs (AMD EPYC), summing to 9.6 min.", "r²SCAN single point, 6 runs: from 31 s (27 atoms, 64 k-points, cell with vacuum) to 3.6 min (54 atoms, 56 k-points, cell with vacuum) on 16 vCPUs (AMD EPYC), summing to 11 min.", "r²SCAN single point, 3 runs (9 atoms): from 29 s (1,088 k-points) to 2.6 min (1,225 k-points) on 4 vCPUs (AMD EPYC), summing to 4.8 min.", "Together these used 7.4 vCPU-hours.", "These runs were for 5 cuts of its faces together."]}}